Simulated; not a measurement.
{"formula": "Cr2SiO4", "space_group": "Fddd", "property": "the elastic constants, and the bulk, shear and Young's moduli, in HSE06+D3", "method": {"name": "small strains in HSE06, starting from the crystal as relaxed in HSE06+D3", "program": "dft", "run_in": "HSE06+D3", "in_general": "The crystal is relaxed in HSE06, with D3 dispersion if its ground state is in HSE06+D3 or has layers, chains or molecules, and strained slightly along each independent direction, in its magnetic order. Each cell's atoms are relaxed on a coarse k-mesh, and r²SCAN's change of stress on a fine one corrects for that, except in magnetic, correlated or nearly gapless insulators. The moduli are Hill's means at 0 K. The DFT code relaxes the crystal and each strained cell's atoms, and gives the stresses. Our own scripts combine them and fit the constants."}, "caution": "Some of these results are doubtful; see the notes after them.", "values": {"bulk_modulus_in_HSE06+D3_in_GPa": null, "shear_modulus_in_HSE06+D3_in_GPa": null, "Young's_modulus_in_HSE06+D3_in_GPa": null}, "structure": {"origin_choice": 2, "cell": {"a": 5.637, "b": 9.489, "c": 11.089}, "sites": [["Cr", "16f", 0.125, 0.4808, 0.125], ["Si", "8a", 0.125, 0.125, 0.125], ["O", "32h", 0.0433, 0.2686, 0.451]], "relaxed_in": "HSE06+D3", "starting_structure": "a measured one from the Crystallography Open Database"}, "notes_on_the_results": {"notes": ["There are no reliable elastic constants in HSE06+D3. A strained cell lies 0.4 meV per atom lower than it would if its stress were linear in the strain, so the stresses give no reliable elastic constants. That can happen where a strain lets an open shell's orbitals or spins settle into another state, or where the crystal is near an instability.", "A linear fit to the stresses all the same gives, in GPa, C₁₁ = 399, C₁₂ = 132, C₁₃ = 255, C₂₂ = 189, C₂₃ = 134, C₃₃ = 576, C₄₄ = 32.4, C₅₅ = 104, C₆₆ = 66.1 (atoms relaxed under strains of about 1%, x along a and y in the plane of a and b). Hill's mean of those gives a bulk modulus of 211 GPa and a shear modulus of 73.3 GPa. These numbers may be far off, and don't count as results."], "on_the_method": {"caveats": ["D3's coefficients change steeply with this crystal's size, which may have given it a false cell, energy, modulus or magnetic order."]}}, "run_times": {"this_calculation": ["HSE06+D3 relaxation in a fixed cell for the elastic constants, 7 runs (14 atoms, 32 k-points, spin-polarised): from 32 s (5 steps) to 64 s (6 steps) on 16 vCPUs, summing to 5.3 min."]}}